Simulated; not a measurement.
{"formula": "YFeCrO5", "space_group": "P2_1/c", "property": "refractive index and optical absorption", "method": {"name": "r²SCAN+U by independent particles, moved to HSE06's gap, without excitons, local fields, phonons or spin–orbit coupling", "program": "dft", "known_error": "We have no test on magnets, and in our tests on 54 other crystals with direct gaps over 1.2 eV, it missed the refractive index measured below the gap by 3% on average."}, "notes": ["HSE06 can hold up moments and open a false gap in a compound that is really a metal, as many with one d electron or a mixed valence are.", "The onsets share the error of HSE06's gap. In our tests on 44 magnetic insulators of 3d metals, HSE06 missed the measured gap, mostly an edge of absorption, by 0.7 eV on average, and was usually too wide.", "Coordinates of k are in the reciprocal axes of the conventional cell.", "The remaining notes are on the crystal's structure and ground state.", "In our tests on oxides, the gap in r²SCAN with a U missed measured ones by 0.5 eV on average, and was about as often too wide as too narrow.", "r²SCAN+U can choose the wrong magnetic order, or give one to a crystal that really has none.", "With a U, an order of the d orbitals can distort a crystal far more than it really does."], "caution": "Some of these results are doubtful; see the notes after them.", "structure": {"cell": {"a": 5.745, "b": 7.3, "c": 8.514, "beta": 90.14}, "sites": [["Y", "4e", 0.0028, 0.134, 0.1687], ["Fe", "4e", 0.4955, 0.1101, 0.8543], ["Cr", "4e", 0.2499, 0.5023, 0.9968], ["O", "4e", 0.0096, 0.1615, 0.4427], ["O", "4e", 0.2384, 0.1048, 0.7039], ["O", "4e", 0.2454, 0.6103, 0.8004], ["O", "4e", 0.2665, 0.5013, 0.5024], ["O", "4e", 0.494, 0.648, 0.0724]], "relaxed_in": "r²SCAN+U (U = 2.5 eV on Fe and 1 eV on Cr)", "starting_structure": "a guess, made by putting other elements into another crystal's structure, and relaxing or resizing it with learned potentials"}, "values": {"refractive_index_at_long_wavelengths": 2.26, "electronic_permittivity": 5.09, "refractive_index_at_589_nm": 2.42, "refractive_index_at_589_nm_by_polarisation": {"along b": 2.31, "at 27° from a": 2.4, "at 27° from c": 2.53}, "birefringence_at_long_wavelengths": 0.177, "birefringence_at_589_nm": 0.219, "abbe_number": null, "onset_of_direct_absorption_at_1_per_μm_eV": 2.4, "onset_above_band_gap_eV": 0.73, "onset_of_direct_absorption_at_10_per_μm_eV": 2.62, "direct_absorption_at_589_nm_per_μm": 0, "efficiency_of_an_ideal_solar_cell_0.5_μm_thick_by_direct_absorption_percent": 9.3}, "ground_state": {"method": "r²SCAN+U", "program": "dft", "energy_above_hull_meV_per_atom": 10, "magnetic_order": "ferrimagnetic"}, "notes_on_the_results": {"notes": ["Every transition is moved up by 1.51 eV, which makes the least direct gap 2.33 eV, as in HSE06. The band gap in HSE06 is 1.67 eV, and without a phonon or the flip of a spin nothing is absorbed between the two.", "The transition across r²SCAN+U's least direct gap, at the zone-boundary point k = (0.5, 0, 0), is weak: its Kane energy 2|p|²/m is 0.05 eV, as a mean over polarisations. The first transition at that point whose mean Kane energy is 1 eV or more lies 2.39 eV higher.", "Some polarisation reaches 1 per μm at 2.34 eV, and at 2.51 eV all of them do, a spread of 0.17 eV. The first polarisation lies along b and the last nearly perpendicular to the bc plane, 90° apart.", "Up to 9 eV, the mean ε₂, smoothed by 0.1 eV, has peaks of 2.1 at 2.7 eV and 5.0 at 6.8 eV.", "The mean index rises by 0.3245 from 656 to 486 nm, for an Abbe number of 4.4, which doesn't count, since the crystal absorbs at or near those wavelengths.", "Sunlight (AM1.5G) offers 23.5 mA/cm² above the band gap of 1.67 eV, of which a film 500 nm thick on a mirror, with no reflection at its front, absorbs 7.6 by direct transitions. With only the radiative loss of a perfect absorber with that gap, a film's efficiency would be 9.3%. That is as uncertain as the absorption near the edge.", "The shift exceeds the gap that it corrects, so the strength of the absorption near the edge is uncertain. Where that absorption is strong, the index is uncertain too, even at long wavelengths. In a magnet one shift for all transitions is crude, and those within an ion's own shell, which colour many such crystals, are missing.", "The remaining notes are on the crystal's structure and ground state.", "The crystal's relaxation began in space group Pbam with 32 atoms in the primitive cell, and didn't keep that symmetry."]}, "run_times": {"this_property": ["HSE06 single point with band energies (32 atoms, 24 k-points, bands at 5 k-points, spin-polarised): 2.0 min on 16 vCPUs (AMD EPYC).", "r²SCAN+U single point with independent-particle optics (32 atoms, 128 k-points, 291 bands, k·p interpolation between the k-points, spin-polarised): 3.0 min on 16 vCPUs (AMD EPYC).", "r²SCAN+U single point with independent-particle optics (32 atoms, 128 k-points, 1 k-point for the optics, 100 empty bands, spin-polarised): 2.3 min on 16 vCPUs (AMD EPYC).", "Together these used 1.9 vCPU-hours."]}}